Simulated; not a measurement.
{"formula": "Zn3InAlO6", "space_group": "R3m", "property": "surface energy and band edges", "of": {"face": "(1 0 -1 4)", "terminations": ["half a plane of O, with O at 0.22 Å and Al at 0.50 Å beneath it as cut", "half a plane of O, with O at 0.14 Å and Zn at 0.65 Å beneath it as cut"]}, "method": {"name": "r²SCAN on a slab", "program": "dft"}, "notes": ["The cut leaves half of one plane on each side, and a face that ends in a whole plane can have very different values.", "The slab's two sides differ, so its energy and stress are their means, and any pair of numbers is in the order of the terminations.", "The slab is bare and stoichiometric. A learned potential (PET-OMat) chose its cut.", "The remaining notes are on the crystal's structure and ground state.", "The gap of an oxide of Zn, Cd, In or tetravalent Sn in r²SCAN is often half the real one."], "caution": "Some of these results are doubtful; see the notes after them.", "values": {"mean_surface_energy_J_per_m2": null, "ionisation_energy_eV": null, "electron_affinity_eV": null}, "structure": {"cell": {"a": 3.249, "c": 41.285}, "sites": [["Zn", "3a", 0, 0, 0], ["Zn", "3a", 0, 0, 0.1222], ["Zn", "3a", 0, 0, 0.5184], ["In", "3a", 0, 0, 0.2592], ["Al", "3a", 0, 0, 0.3944], ["O", "3a", 0, 0, 0.0612], ["O", "3a", 0, 0, 0.1699], ["O", "3a", 0, 0, 0.349], ["O", "3a", 0, 0, 0.44], ["O", "3a", 0, 0, 0.5659], ["O", "3a", 0, 0, 0.9527]], "relaxed_in": "r²SCAN", "starting_structure": "a calculated one, made by putting other elements into a structure from the Materials Project or the Crystallography Open Database and relaxing it with the learned potential PET-OMat", "slab": {"atoms": 132, "thickness_A": 16.3, "surface_cell": {"a": 6.5, "b": 14.26, "gamma": 90.0}}}, "ground_state": {"method": "r²SCAN", "program": "dft", "energy_above_hull_meV_per_atom": 33, "magnetic_order": "none"}, "notes_on_the_results": {"notes": ["As cut, the slab has an electric field inside, from a polar cut or from charge that passes between its sides, and it wasn't relaxed. Another termination of this face needn't have one. Such a field tilts a slab's levels, and makes its energy depend on its thickness. So its figures are unreliable, and none is given as a value.", "The cut breaks 9.7 Zn–O (1.98 Å), 4.3 In–O (2.17 to 2.18 Å) and 3.2 Al–O (1.88 Å) bonds per nm², for the two new faces together."], "on_the_method": {"known_error": "None applies, since it gives no value."}}, "run_times": {"this_property": ["The learned potential PET-OMat, first guess at the structure, which DFT may not use (11 atoms): 17 s on 4 vCPUs (AMD EPYC).", "The learned potential PET-OMat, screening and relaxations of candidate slabs, 5 runs (at most 128 atoms): from 93 s (1 face) to 5.0 min (13 faces) on 16 vCPUs, summing to 15 min.", "r²SCAN single point, 20 runs: from 23 s (77 atoms, 3 k-points, cell with vacuum) to 9.6 min (132 atoms, 36 k-points, cell with vacuum) on 16 vCPUs, summing to 54 min.", "r²SCAN single point, 5 runs: from 11 s (11 atoms, 126 k-points) to 36 s (22 atoms, 72 k-points) on 4 vCPUs (Intel Xeon), summing to 1.9 min.", "r²SCAN relaxation in a fixed cell, 2 runs (6 k-points, cell with vacuum): 51 s (77 atoms, 6 steps) and 2.3 min (121 atoms, 5 steps) on 16 vCPUs (Intel Xeon).", "r²SCAN single point (11 atoms, 120 k-points): 17 s on 4 vCPUs (Intel Xeon 6975P-C).", "r²SCAN single point with band energies (121 atoms, 8 k-points, bands at 22 k-points, cell with vacuum): 1.7 min on 16 vCPUs (AMD EPYC).", "r²SCAN single point with band energies, 2 runs (11 atoms, bands at 1 k-point): 4 s (100 k-points) and 14 s (64 k-points) on 4 vCPUs (Intel Xeon).", "HSE06 single point with band energies (11 atoms, 100 k-points, bands at 1 k-point): 15 s on 16 vCPUs (AMD EPYC).", "HSE06 single point (77 atoms, 3 k-points, cell with vacuum): 86 s on 16 vCPUs (Intel Xeon).", "Together these used 20 vCPU-hours.", "These runs were for 7 cuts of its faces together."]}}